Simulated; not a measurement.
{"formula": "InNbO4", "space_group": "P2/c", "property": "the elastic constants, and the bulk, shear and Young's moduli", "method": {"name": "small strains, starting from the crystal as relaxed in vdW-DF2", "program": "VASP 6.6.1", "run_in": "vdW-DF2", "as_run": ["VASP strained the relaxed crystal, in vdW-DF2."], "in_general": "The cell is strained slightly along each independent direction, its atoms are relaxed, and the elastic constants are read from the stresses, in the ground state's own method and magnetic order. The moduli are Hill's means for a dense polycrystal at 0 K. They say how a perfect crystal gives at first, and nothing of when it yields or breaks. Our DFT code, VASP or ABINIT gives the forces and stresses, and our own scripts fit the constants to them. Outside our DFT code they also relax the atoms, and they correct VASP's stress for its cutoff."}, "notes": ["VASP strained the relaxed crystal, in vdW-DF2."], "values": {"bulk_modulus_in_GPa": 148, "shear_modulus_in_GPa": 58, "Young's_modulus_in_GPa": 154}, "structure": {"cell": {"a": 4.951, "b": 5.973, "c": 5.293, "beta": 91.01}, "sites": [["In", "2e", 0, 0.1807, 0.25], ["Nb", "2f", 0.5, 0.6763, 0.25], ["O", "4g", 0.242, 0.1219, 0.6001], ["O", "4g", 0.2868, 0.3961, 0.0616]], "relaxed_in": "vdW-DF2", "starting_structure": "a measured one from the Crystallography Open Database"}, "notes_on_the_results": {"notes": ["Elastic constants in GPa (atoms relaxed under strains of about 1%, x along a and y in the plane of a and b): C₁₁ = 218, C₁₂ = 117, C₁₃ = 121, C₂₂ = 206, C₂₃ = 94.6, C₃₃ = 250, C₄₄ = 64.3, C₅₅ = 80.6, C₆₆ = 43.4, C₁₅ = 2.3, C₂₅ = −5.8, C₃₅ = 12.1, C₄₆ = −10.3.", "A polycrystal, by Hill's mean: bulk modulus 148 GPa, shear modulus 58.1 GPa, Young's modulus 154 GPa, Poisson's ratio 0.33."]}, "run_times": {"this_calculation": ["The learned potential PET-OMat, finite-difference Hessian to precondition DFT's relaxation, 9 runs (12 atoms): 9 to 10 s each on 4 vCPUs (AMD EPYC), summing to 89 s.", "VASP, vdW-DF2 relaxation in a fixed cell for the elastic constants, 9 runs (12 atoms, 108 k-points): from 2.6 min (2 steps) to 7.5 min (4 steps) on 16 vCPUs, summing to 49 min.", "Together these used 13 vCPU-hours."]}}